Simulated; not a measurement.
{"formula": "LiPaSn2S5", "space_group": "Cmc2_1", "property": "Mössbauer parameters", "of": {"nucleus": "119Sn"}, "method": {"name": "r²SCAN+rVV10", "program": "dft", "known_error": "In our tests its isomer shifts missed 27 measured ones by 0.12 mm/s on average, and its splittings were typically a quarter off, and too large for tin(II)."}, "notes": ["The parameters are for atoms at rest. Velocities are for the γ ray of 23.87 keV. The splitting has the sign of eQVzz, for the excited level's tabulated quadrupole moment Q of −132 mb (Stone, IAEA, INDC(NDS)-0833, 2021). A site's number counts its element's sites in the structure's order.", "The isomer shift is against CaSnO₃ or SnO₂, from the density at the nucleus by a straight line that is fitted to the measured shifts of 27 sites. How well it ranks similar crystals hasn't been tested.", "Spin–orbit coupling is left out, which can move the gradients at and beside Pa and Sn. In our tests it moved some heavy elements' by next to nothing, and Bi's in Bi₂Se₃ by over half.", "The remaining notes are on the crystal's structure and ground state.", "Few compounds of Pa have been made, so a missing competing phase is likelier than usual.", "With spin–orbit coupling a gap in r²SCAN+rVV10 is usually too narrow, so it needn't be nearer the real one than the gap without."], "caution": "The crystal's structure or ground state is in some doubt; see the notes after the results.", "structure": {"cell": {"a": 3.996, "b": 17.241, "c": 12.752}, "sites": [["Li", "4a", 0, 0.0515, 0], ["Pa", "4a", 0, 0.2848, 0.4322], ["Sn", "4a", 0, 0.3962, 0.8083], ["Sn", "4a", 0, 0.4059, 0.1817], ["S", "4a", 0, 0.0037, 0.1762], ["S", "4a", 0, 0.1308, 0.4467], ["S", "4a", 0, 0.1964, 0.0625], ["S", "4a", 0, 0.2353, 0.7948], ["S", "4a", 0, 0.4348, 0.393]], "relaxed_in": "r²SCAN+rVV10", "starting_structure": "a calculated one from the Alexandria database"}, "values": {"sites": {"Sn1": {"isomer_shift_mm_per_s": 3.74, "quadrupole_splitting_mm_per_s": -0.65, "Vzz_1e21_V_per_m2": 7.52, "asymmetry": 0.47, "Vzz_axis": "at 83° to its shortest bond (to S)"}, "Sn2": {"isomer_shift_mm_per_s": 3.39, "quadrupole_splitting_mm_per_s": -1.35, "Vzz_1e21_V_per_m2": 15.1, "asymmetry": 0.71, "Vzz_axis": "at 79° to its shortest bond (to S)"}}, "mean_isomer_shift_mm_per_s": 3.56}, "ground_state": {"method": "r²SCAN+rVV10", "program": "dft", "energy_above_hull_meV_per_atom": 54, "magnetic_order": "none"}, "notes_on_the_results": {"notes": ["By Löwdin's projections, Sn1's valence shell holds 1.87 s and 1.58 p electrons, of which the p orbital along the axis of Vzz holds 0.48 electrons, and the two across it 0.55 each on average; Sn2's valence shell holds 1.81 s and 1.69 p electrons, of which the p orbital along the axis of Vzz holds 0.47 electrons, and the two across it 0.61 each on average. These counts move charge from anions to cations, so they compare only between sites with like neighbours, and to about 0.03 electron. In our tests an imbalance of under 0.2 electron followed the gradient poorly. In a few test crystals an s electron was worth about +3.6 mm/s of shift, and a p electron −0.4.", "The remaining notes are on the crystal's structure and ground state.", "At its size, the gap in r²SCAN+rVV10 is typically 20 to 40% too narrow, by our tests, and can be under half the real one."]}, "run_times": {"this_property": ["r²SCAN+rVV10 single point with electric field gradients (18 atoms, 120 k-points): 25 s on 16 vCPUs (Intel Xeon).", "r²SCAN+rVV10 single point (18 atoms, 120 k-points): 47 s on 16 vCPUs (Intel Xeon).", "Together these used 19 vCPU-minutes."]}}